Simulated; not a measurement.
{"formula": "SrSc2F8", "space_group": "C2/m", "property": "point defect", "of": {"defect": "Sc on Sr's site"}, "method": {"name": "HSE06 supercell at one k-point, with the atoms held where r²SCAN left them after a search in PBEsol, and corrected for its size", "program": "VASP 6.6.1, with our DFT code for the band gap and the permittivities, and pydefect 0.10.1 for the correction"}, "notes": ["Charges from +1 to −1 were calculated, in a supercell of 66 atoms whose images lie 9.5 Å apart. There, at one mean-value k-point, away from Γ, VASP relaxed 13 defect structures with PBEsol, and then, with r²SCAN, the best at each charge that the defect held. A relaxation stops, often at its first step in the second functional, once it is predicted to gain under 4 meV more in the first or 8 meV in the second, and that gain is counted. One that runs out of steps may have up to 50 meV left. The size correction (after Kumagai and Oba) uses a static permittivity of 10.9 to 13.7 by axis.", "The remaining notes are on the crystal's structure and ground state.", "The gap of a halide in r²SCAN is typically 25 to 35% too narrow, by our tests."], "caution": "Some of these results are doubtful; see the notes after them.", "structure": {"cell": {"a": 6.547, "b": 9.784, "c": 4.026, "beta": 100.07}, "sites": [["Sr", "2a", 0, 0, 0], ["Sc", "4h", 0, 0.3237, 0.5], ["F", "4g", 0, 0.2593, 0], ["F", "4i", 0.3928, 0, 0.2216], ["F", "8j", 0.1894, 0.1388, 0.5674]], "relaxed_in": "r²SCAN", "starting_structure": "a calculated one from the Alexandria database"}, "values": {"stable_charges": null, "transition_levels": null}, "ground_state": {"method": "r²SCAN", "program": "our DFT code", "energy_above_hull_meV_per_atom": 13, "magnetic_order": "none"}, "notes_on_the_results": {"notes": ["VASP then ran HSE06 on three of the defect's structures and on the perfect cell, with the atoms held. Those are the states that were stable in r²SCAN or might become so, with any other spin that lay lowest in PBEsol but that neither of the two could hold, and the hybrid hasn't tested any other charge. The valence-band top is the perfect cell's highest level, moved by r²SCAN's step from its k-point to the true top, and the gap of 8.1 eV is HSE06's by our DFT code.", "Its levels in HSE06 aren't settled, since not every run finished soundly.", "Counting from the valence-band top, the study from r²SCAN's energies, in the same gap, has (+1/0) at 6.73 eV; (0/−1) at 7.50 eV. Not all of that study's levels are settled.", "These further numbers aren't settled. By HSE06's own states, at +1 and 0, (+1/0) lies 1.20 eV below the conduction-band bottom."], "on_the_method": {"known_error": "This sort of defect wasn't checked systematically, but donors' levels deeper than 0.1 eV were 0.3 eV from measured ones on average, and anion vacancies' 0.5 eV."}}, "run_times": {"this_property": ["Our DFT code, r²SCAN single point (11 atoms, 80 k-points): 13 s on 4 vCPUs (Intel Xeon).", "Our DFT code, HSE06 single point with band energies (11 atoms, 45 k-points, bands at 3 k-points): 24 s on 16 vCPUs (AMD EPYC).", "Our DFT code, r²SCAN single point with band energies (11 atoms, 175 k-points, bands at 4 k-points): 20 s on 4 vCPUs (Intel Xeon).", "Our DFT code, r²SCAN DFPT Γ-point phonons, permittivity and Born charges with their ground state (11 atoms, 80 k-points, further k-points of its own for the field's response): 18 s on 16 vCPUs (AMD EPYC).", "pydefect, finite-size charge corrections, 13 runs: 2 to 3 s each on 4 vCPUs, summing to 28 s.", "Its runs, timed or not, include those on the perfect crystal, and the semilocal search for the defect's structures."]}}